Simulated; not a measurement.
{"reaction": "MnCp(C2H4)(CO)2 → MnCp(CO)2 + C2H4", "what": "Loss of C2H4 from dicarbonyl(cyclopentadienyl)(ethylene)manganese as a neutral molecule, in the gas", "ligands": {"Cp": "cyclopentadienyl", "C2H4": "ethylene", "CO": "carbonyl"}, "about": "Each species is calculated as one uncharged molecule in vacuum, in its lowest form found, whatever its form in a real solid, liquid or vapour. Molecules are chosen to fill series, and some have never been made.", "series": ["Loss of L from MnCp(CO)2L as a neutral molecule, in the gas"], "method": {"program": "The DFT code, in Gaussian basis sets, with all electrons and scalar relativity (X2C).", "structures": "Shapes, conformers and spins were searched with the learned potential OrbMol-v2. The lowest few of each spin were then relaxed in PBE0-D3(BJ), which also gave the harmonic vibrations. That used x2c-TZVPPall on C and H, and the energies' basis on other atoms.", "energies": "Single points on those structures, each with a search for lower electronic states, in x2c-TZVPPall (quadruple zeta from K on) with added diffuse functions, and with no counterpoise correction. Open shells are unrestricted, and so is a singlet where that lowers it. Each species has the spin that is lowest in ωB97M-V, which is the main method. ωB97M(2) is a double hybrid. Its second-order term can fail badly for a partly filled d shell, above all in the first row.", "CCSD(T)": "On restricted Hartree–Fock orbitals, in x2c-TZVPPall, plus MP2's change on going to x2c-QZVPPall with added diffuse functions. Hf to Hg instead have cc-pwCVTZ-PP and cc-pwCVQZ-PP, with core potentials. The valence is correlated, with any shells just under it, and the rest is frozen. It isn't extrapolated to a complete basis.", "thermal_terms": "An ideal gas at 1 bar, of rigid rotors with PBE0-D3(BJ)'s unscaled harmonic vibrations. The entropy of modes under about 100 cm⁻¹ is damped by Grimme's formula. Only one conformer counts, so entropies and free energies of floppy molecules are rough. All the methods share these terms, and the spin–orbit shift.", "charges_and_bond_orders": "Intrinsic charges and spin populations come from the DFT code's own form of intrinsic atomic orbitals, and bond orders are Wiberg–Mayer indices in similar orbitals.", "spin_orbit_coupling": "Only degenerate radicals' first-order lowering is counted, from their PBE0 orbitals, or for a free atom from the DFT code's built-in PBE atom."}, "check_against_measurements": "On 25 measured binding enthalpies of neutral ligands (mostly CO on transition metals, and amines and ethers on group 13), ωB97M-V is off by a mean of 13 kJ/mol (12%), and misses the marks that were set beforehand. Its changes between like molecules are 52% off, and 23 of the 27 clear ones have the right sign. The other methods' mean errors are PBE0-D3(BJ) 14% (a miss), r²SCAN-D4 17% (a miss), ωB97M(2) 27% (a miss), CCSD(T) 9.9% on 18. CCSD(T)'s leaves out 2 cases with a free Cu atom or opposed spins, withheld by a rule made after this check showed that such values can be far off.", "check_of_the_search": "Of 139 random reactions that were searched again, with 2.5 times the effort and other random starts, 0 of 263 species and 2 of 32 saddles came out over 4 kJ/mol lower. The largest fall in a barrier was 41 kJ/mol (13%). The reaction enthalpies moved by a mean of 0.1 kJ/mol (0.04%). That leaves out 1 whose repeat hadn't ended.", "doubts": ["Some of these results are doubtful; see the notes after them."], "products_less_reactants": {"enthalpy_at_298_K_kJ_per_mol": {"ωB97M-V": 113.5, "PBE0-D3(BJ)": 118.4, "r²SCAN-D4": 146.0, "ωB97M(2)": 235.0, "CCSD(T)": 158.1}, "agreement": "The 5 values agree on its sign. They span 121 kJ/mol, or 107% of ωB97M-V's.", "its_parts_kJ_per_mol": {"ωB97M-V electronic energy": 124.7, "spin–orbit shift": 0.0, "PBE0-D3(BJ) zero-point energy": -16.2, "heating to 298 K": 5.1}, "PBE0-D3(BJ)_entropy_at_298_K_J_per_mol_K": 196, "ωB97M-V_Gibbs_energy_at_1_bar_kJ_per_mol": {"298 K": 55, "500 K": 15, "700 K": -23}, "D3(BJ)_dispersion's_part_of_PBE0's_value_kJ_per_mol": 19.8}, "the_broken_bond_in_PBE0-D3(BJ)": {"ligand": "C2H4", "binds": "by 2 of its 2 possible donor atoms", "distances_Å": {"Mn–C": [2.119, 2.119]}, "sum_of_those_bonds'_orders": 0.91, "ligand's_intrinsic_charge_e": -0.15, "ligand's_Bader_charge_e": -0.17, "electronic_energy_to_part_the_unrelaxed_fragments_kJ_per_mol": 217, "their_relaxation_afterwards_kJ_per_mol": {"the rest": -42, "the ligand": -45}}, "ceilings_on_the_rate": {"method": "A rough ceiling, as no path was searched: the equilibrium constant, times the rate at which the two products would rejoin if every collision of hard spheres 5 Å across did so, and at most kT/h. A barrier to rejoining, a change of spin or the need to line up makes the real rate lower, perhaps by powers of ten. It's the forward rate alone, in the high-pressure limit, so a small molecule at a reactor's pressure can be far slower, and a surface far faster. The rates aren't checked against measurements, and an error of 10 kJ/mol changes one 8-fold at 300 °C. The methods share their entropies, whose error can be tenfold too, and isn't in the spread.", "200 °C": {"log10_of_the_rate_per_s": {"ωB97M-V": 7.6, "PBE0-D3(BJ)": 7.1, "r²SCAN-D4": 4.0, "ωB97M(2)": -5.8, "CCSD(T)": 2.7}, "spread_across_methods_in_powers_of_ten": 13.4, "in_ωB97M-V": {"set_by": "the products' parting", "ΔH_kJ_per_mol": 113, "log10_of_the_prefactor_of_exp(−ΔH/RT)_per_s": 20.1}}, "300 °C": {"log10_of_the_rate_per_s": {"ωB97M-V": 9.8, "PBE0-D3(BJ)": 9.3, "r²SCAN-D4": 6.8, "ωB97M(2)": -1.3, "CCSD(T)": 5.7}, "spread_across_methods_in_powers_of_ten": 11.1, "in_ωB97M-V": {"set_by": "the products' parting", "ΔH_kJ_per_mol": 112, "log10_of_the_prefactor_of_exp(−ΔH/RT)_per_s": 20.0}}, "400 °C": {"log10_of_the_rate_per_s": {"ωB97M-V": 11.2, "PBE0-D3(BJ)": 10.9, "r²SCAN-D4": 8.7, "ωB97M(2)": 1.8, "CCSD(T)": 7.8}, "spread_across_methods_in_powers_of_ten": 9.4, "in_ωB97M-V": {"set_by": "the products' parting", "ΔH_kJ_per_mol": 111, "log10_of_the_prefactor_of_exp(−ΔH/RT)_per_s": 19.8}}}, "species": [{"species": "MnCp(C2H4)(CO)2", "name": "dicarbonyl(cyclopentadienyl)(ethylene)manganese", "formula": "C9H9MnO2", "spin": "singlet", "spins_tried": ["singlet", "triplet", "quintet"], "starts_relaxed": {"by the learned potential": 44, "by DFT, until clearly higher": 3}, "in_PBE0-D3(BJ)": {"bonds_to_the_centre": [{"ligand": "Cp", "count": 1, "binds": "by 5 of its 5 possible donor atoms", "distances_Å": {"Mn–C": [2.11, 2.127, 2.127, 2.16, 2.16]}, "sum_of_those_bonds'_orders": 1.3, "ligand's_intrinsic_charge_e": -0.28}, {"ligand": "C2H4", "count": 1, "binds": "by 2 of its 2 possible donor atoms", "distances_Å": {"Mn–C": [2.119, 2.119]}, "sum_of_those_bonds'_orders": 0.91, "ligand's_intrinsic_charge_e": -0.15}, {"ligand": "CO", "count": 2, "distances_Å": {"Mn–C": 1.763}, "bond_order": 1.02, "relaxed_force_constant_N_per_m": 347, "ligand's_intrinsic_charge_e": -0.11}], "angles_degrees": {"C–Mn–C": [90], "C–Mn–C2H4": [94], "C–Mn–Cp": [122], "C2H4–Mn–Cp": [126]}, "centre's_charge_e": {"intrinsic": 0.65, "Bader": 0.95}, "dipole_moment_D": 2.88, "highest_filled_level_eV": -6.57, "orbital_gap_eV": 6.24, "zero_point_energy_kJ_per_mol": 416.3, "entropy_at_298_K_J_per_mol_K": 434, "strongest_harmonic_infrared_bands_[cm⁻¹,km/mol]": [[614, 74], [643, 75], [686, 56], [2040, 930], [2085, 919]], "atoms_Å": "Mn 0.000 0.000 0.000; C -1.976 0.267 -0.830; C -1.804 1.084 0.309; C -1.540 0.244 1.423; C -1.551 -1.097 0.956; C -1.820 -1.081 -0.430; H -2.184 0.614 -1.829; H -1.861 2.161 0.329; H -1.369 0.565 2.437; H -1.382 -1.977 1.557; H -1.887 -1.946 -1.070; C 1.005 -1.073 -1.526; C 0.846 0.252 -1.927; H 1.988 -1.439 -1.259; H 0.335 -1.839 -1.896; H 0.052 0.525 -2.610; H 1.708 0.907 -1.968; C 0.895 1.495 0.267; O 1.440 2.487 0.460; C 1.172 -0.880 0.980; O 1.899 -1.466 1.647"}}, {"species": "MnCp(CO)2", "name": "dicarbonyl(cyclopentadienyl)manganese", "formula": "C7H5MnO2", "spin": "triplet", "⟨S²⟩_in_ωB97M-V": 2.038, "spins_tried": ["singlet", "triplet", "quintet"], "electronic_energies_of_other_low_spins_over_this_one_kJ_per_mol": {"broken-symmetry singlet (a mixture of spins, with ⟨S²⟩ = 0.27 in ωB97M-V)": {"ωB97M-V": 22.6, "PBE0-D3(BJ)": 28.7, "r²SCAN-D4": 14.8, "ωB97M(2)": -17.4}}, "starts_relaxed": {"by the learned potential": 78, "by DFT, until clearly higher": 3}, "in_PBE0-D3(BJ)": {"bonds_to_the_centre": [{"ligand": "Cp", "count": 1, "binds": "by 5 of its 5 possible donor atoms", "distances_Å": {"Mn–C": [2.129, 2.13, 2.175, 2.175, 2.177]}, "sum_of_those_bonds'_orders": 1.15, "ligand's_intrinsic_charge_e": -0.43}, {"ligand": "CO", "count": 1, "distances_Å": {"Mn–C": 1.814}, "bond_order": 0.99, "relaxed_force_constant_N_per_m": 247, "ligand's_intrinsic_charge_e": -0.15}, {"ligand": "CO", "count": 1, "distances_Å": {"Mn–C": 1.826}, "bond_order": 0.97, "relaxed_force_constant_N_per_m": 238, "ligand's_intrinsic_charge_e": -0.15}], "angles_degrees": {"C–Mn–C": [102], "C–Mn–Cp": [128, 129]}, "centre's_charge_e": {"intrinsic": 0.73, "Bader": 0.96}, "centre's_intrinsic_spin_population": 1.99, "dipole_moment_D": 2.12, "highest_filled_level_eV": -5.94, "orbital_gap_eV": 3.37, "zero_point_energy_kJ_per_mol": 265.8, "entropy_at_298_K_J_per_mol_K": 411, "strongest_harmonic_infrared_bands_[cm⁻¹,km/mol]": [[560, 95], [634, 60], [828, 60], [2018, 1912], [2112, 825]], "atoms_Å": "Mn 0.000 0.000 0.000; C -0.687 -1.581 1.326; C 0.251 -2.077 0.394; C 1.490 -1.394 0.613; C 1.300 -0.486 1.677; C -0.050 -0.577 2.096; H -1.722 -1.875 1.408; H 0.080 -2.856 -0.333; H 2.410 -1.571 0.079; H 2.036 0.197 2.072; H -0.509 0.004 2.881; C 0.334 -0.009 -1.783; O 0.580 -0.080 -2.898; C -0.917 1.564 0.215; O -1.496 2.531 0.409"}}, {"species": "C2H4", "name": "ethylene", "formula": "C2H4", "smiles": "C=C", "spin": "singlet"}], "notes_on_the_results": {"doubts": ["ωB97M-V's reaction energy is 45 kJ/mol below CCSD(T)'s 169 (both electronic), so the main value is unsure.", "The reaction energy by ωB97M(2) lies 89 kJ/mol outside the range of ωB97M-V, PBE0-D3(BJ) and r²SCAN-D4. Either side may be wrong, as where one determinant describes a species badly.", "The methods disagree on the spin of MnCp(CO)2: the broken-symmetry singlet (a mixture of spins, with ⟨S²⟩ = 0.27 in ωB97M-V) is lower in ωB97M(2). Every value is for the triplet."]}, "run_times": ["search over shapes, conformers and spins, with the learned potential OrbMol-v2, 3 runs (6 to 21 atoms): 14 to 257 s each on 4 vCPUs (AMD EPYC, Intel Xeon).", "PBE0-D3(BJ) relaxations and vibrations, in the DFT code, 2 runs (15 to 21 atoms): 1,215 to 1,394 s each on 8 vCPUs (AMD EPYC).", "single points in four functionals, with PBE0's charges and bond orders, in the DFT code, 3 runs (15 to 21 atoms): 337 to 746 s each on 8 vCPUs (AMD EPYC).", "PBE0-D3(BJ) relaxations and vibrations, in the DFT code (6 atoms): 10 s on 4 vCPUs (AMD EPYC).", "single points in four functionals, with PBE0's charges and bond orders, in the DFT code (6 atoms): 17 s on 4 vCPUs (AMD EPYC).", "CCSD(T) in a triple-zeta basis, and MP2 in a quadruple-zeta one, in the DFT code, 2 runs (15 to 21 atoms): 39 to 142 s each on one H200.", "CCSD(T) in a triple-zeta basis, and MP2 in a quadruple-zeta one, in the DFT code (6 atoms): 5 s on 4 vCPUs (AMD EPYC).", "PBE0-D3(BJ) single points of the two unrelaxed fragments, in the DFT code (15 atoms): 26 s on 8 vCPUs (AMD EPYC)."]}